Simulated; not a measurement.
{"formula": "Y3O2F5", "space_group": "Pnma", "property": "electric field gradients and quadrupole couplings", "method": {"name": "r²SCAN", "program": "dft", "known_error": "In our tests on 74 crystals, 83 quadrupole couplings of various elements lay typically 10% from the measured ones, and within 25% four times in five, though small ones can be far off."}, "notes": ["The gradients are for atoms at rest. Vzz is the tensor's principal value of largest size. A coupling is the size of eQVzz/h, for the isotope's tabulated quadrupole moment Q (Stone, IAEA, INDC(NDS)-0833, 2021). A site's number counts its element's sites in the structure's order.", "The remaining notes are on the crystal's structure and ground state.", "The gap of a halide in r²SCAN is typically 25 to 35% too narrow, by our tests."], "caution": "Some of these results are doubtful; see the notes after them.", "values": {"sites": {"Y1": {"Vzz_1e21_V_per_m2": -3.44, "asymmetry": 0.69}, "Y2": {"Vzz_1e21_V_per_m2": 7.5, "asymmetry": 0.68}, "O": {"Vzz_1e21_V_per_m2": -0.76, "asymmetry": 0.65, "Vzz_axis": "at 45° to its shortest bond (to Y)", "isotope": "17O", "quadrupole_coupling_size_MHz": 0.468, "highest_NQR_line_MHz": 0.131}, "F1": {"Vzz_1e21_V_per_m2": 2.38, "asymmetry": 0.28}, "F2": {"Vzz_1e21_V_per_m2": -2.45, "asymmetry": 0.93}, "F3": {"Vzz_1e21_V_per_m2": -3.73, "asymmetry": 0.56}}}, "structure": {"cell": {"a": 5.633, "b": 17.103, "c": 5.382}, "sites": [["Y", "4c", 0.2382, 0.25, 0.041], ["Y", "8d", 0.1759, 0.0973, 0.4626], ["O", "8d", 0.0365, 0.6682, 0.7962], ["F", "4c", 0.1156, 0.25, 0.6363], ["F", "8d", 0.112, 0.5132, 0.7168], ["F", "8d", 0.1638, 0.6264, 0.3278]], "relaxed_in": "r²SCAN", "starting_structure": "a guess, made by putting other elements into another crystal's structure, and relaxing or resizing it with learned potentials"}, "ground_state": {"method": "r²SCAN", "program": "dft", "energy_above_hull_meV_per_atom": 0, "magnetic_order": "none"}, "notes_on_the_results": {"notes": ["By Löwdin's projections, O's p orbital along the axis of Vzz holds 1.68 electrons, and the two across it 1.67 each on average. These counts move charge from anions to cations, so they compare only between sites with like neighbours, and to about 0.03 electron. In our tests an imbalance of under 0.2 electron followed the gradient poorly.", "Where the asymmetry is near 1, Vzz's sign and axis say little."]}, "run_times": {"this_property": ["r²SCAN single point with electric field gradients (40 atoms, 100 k-points): 17 s on 16 vCPUs (AMD EPYC).", "r²SCAN single point (40 atoms, 100 k-points): 24 s on 16 vCPUs (AMD EPYC).", "Together these used 11 vCPU-minutes."]}}